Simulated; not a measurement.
{"reaction": "PF4 → PF3 + F", "what": "Loss of F from phosphorus tetrafluoride as a radical, in the gas", "about": "Each species is calculated as one uncharged molecule in vacuum, in its lowest form found, whatever its form in a real solid, liquid or vapour. Molecules are chosen to fill series, and some have never been made.", "series": ["Loss of F from MF4 as a radical, in the gas", "Loss of F from PFₙ as a radical, in the gas"], "method": {"program": "The DFT code, in Gaussian basis sets, with all electrons and scalar relativity (X2C).", "structures": "Shapes, conformers and spins were searched with the learned potential OrbMol-v2. The lowest few of each spin were then relaxed in PBE0-D3(BJ), which also gave the harmonic vibrations. That used x2c-TZVPPall on C and H, and the energies' basis on other atoms.", "energies": "Single points on those structures, each with a search for lower electronic states, in x2c-TZVPPall (quadruple zeta from K on) with added diffuse functions, and with no counterpoise correction. Open shells are unrestricted, and so is a singlet where that lowers it. Each species has the spin that is lowest in ωB97M-V, which is the main method. ωB97M(2) is a double hybrid.", "CCSD(T)": "On restricted Hartree–Fock orbitals, in x2c-TZVPPall, plus MP2's change on going to x2c-QZVPPall with added diffuse functions. Hf to Hg instead have cc-pwCVTZ-PP and cc-pwCVQZ-PP, with core potentials. The valence is correlated, with any shells just under it, and the rest is frozen. It isn't extrapolated to a complete basis.", "thermal_terms": "An ideal gas at 1 bar, of rigid rotors with PBE0-D3(BJ)'s unscaled harmonic vibrations. The entropy of modes under about 100 cm⁻¹ is damped by Grimme's formula. Only one conformer counts, so entropies and free energies of floppy molecules are rough. All the methods share these terms, and the spin–orbit shift.", "charges_and_bond_orders": "Intrinsic charges and spin populations come from the DFT code's own form of intrinsic atomic orbitals, and bond orders are Wiberg–Mayer indices in similar orbitals.", "spin_orbit_coupling": "Only degenerate radicals' first-order lowering is counted, from their PBE0 orbitals, or for a free atom from the DFT code's built-in PBE atom."}, "check_against_measurements": "On 36 measured main-group bond enthalpies (nearly all to H, halogens or alkyls, and none of them to Ga or In), ωB97M-V is off by a mean of 10 kJ/mol (3.1%), and passes the marks that were set beforehand. Its changes between like molecules are 18% off, and 40 of the 40 clear ones have the right sign. The other methods' mean errors are PBE0-D3(BJ) 4.7% on 39, r²SCAN-D4 5.4% on 39, ωB97M(2) 3.3%, CCSD(T) 3.3% on 38. Cases that the two ωB97M functionals were probably fitted to don't count for those.", "check_of_the_search": "Of 139 random reactions that were searched again, with 2.5 times the effort and other random starts, 0 of 263 species and 2 of 32 saddles came out over 4 kJ/mol lower. The largest fall in a barrier was 41 kJ/mol (13%). The reaction enthalpies moved by a mean of 0.1 kJ/mol (0.04%). That leaves out 1 whose repeat hadn't ended.", "products_less_reactants": {"enthalpy_at_298_K_kJ_per_mol": {"ωB97M-V": 225.2, "PBE0-D3(BJ)": 241.9, "r²SCAN-D4": 265.1, "ωB97M(2)": 222.1, "CCSD(T)": 225.8}, "agreement": "The 5 values agree on its sign. They span 43 kJ/mol, or 19% of ωB97M-V's.", "its_parts_kJ_per_mol": {"ωB97M-V electronic energy": 231.3, "spin–orbit shift": -1.7, "PBE0-D3(BJ) zero-point energy": -8.7, "heating to 298 K": 4.2}, "PBE0-D3(BJ)_entropy_at_298_K_J_per_mol_K": 129, "ωB97M-V_Gibbs_energy_at_1_bar_kJ_per_mol": {"298 K": 187, "500 K": 160, "700 K": 134}, "D3(BJ)_dispersion's_part_of_PBE0's_value_kJ_per_mol": 1.8}, "the_broken_bond_in_PBE0-D3(BJ)": {"ligand": "F", "distances_Å": {"P–F": 1.603}, "bond_order": 0.7, "relaxed_force_constant_N_per_m": 404, "ligand's_intrinsic_charge_e": -0.5, "ligand's_Bader_charge_e": -0.78, "electronic_energy_to_part_the_unrelaxed_fragments_kJ_per_mol": 256, "their_relaxation_afterwards_kJ_per_mol": {"the rest": -8, "the ligand": 0}}, "ceilings_on_the_rate": {"method": "A rough ceiling, as no path was searched: the equilibrium constant, times the rate at which the two products would rejoin if every collision of hard spheres 5 Å across did so, and at most kT/h. A barrier to rejoining, a change of spin or the need to line up makes the real rate lower, perhaps by powers of ten. It's the forward rate alone, in the high-pressure limit, so a small molecule at a reactor's pressure can be far slower, and a surface far faster. The rates aren't checked against measurements, and an error of 10 kJ/mol changes one 8-fold at 300 °C. The methods share their entropies, whose error can be tenfold too, and isn't in the spread.", "200 °C": {"log10_of_the_rate_per_s": {"ωB97M-V": -8.1, "PBE0-D3(BJ)": -9.9, "r²SCAN-D4": -12.5, "ωB97M(2)": -7.8, "CCSD(T)": -8.2}, "spread_across_methods_in_powers_of_ten": 4.7, "in_ωB97M-V": {"set_by": "the products' parting", "ΔH_kJ_per_mol": 226, "log10_of_the_prefactor_of_exp(−ΔH/RT)_per_s": 16.8}}, "300 °C": {"log10_of_the_rate_per_s": {"ωB97M-V": -3.8, "PBE0-D3(BJ)": -5.3, "r²SCAN-D4": -7.4, "ωB97M(2)": -3.5, "CCSD(T)": -3.8}, "spread_across_methods_in_powers_of_ten": 3.9, "in_ωB97M-V": {"set_by": "the products' parting", "ΔH_kJ_per_mol": 226, "log10_of_the_prefactor_of_exp(−ΔH/RT)_per_s": 16.8}}, "400 °C": {"log10_of_the_rate_per_s": {"ωB97M-V": -0.8, "PBE0-D3(BJ)": -2.1, "r²SCAN-D4": -3.9, "ωB97M(2)": -0.5, "CCSD(T)": -0.8}, "spread_across_methods_in_powers_of_ten": 3.3, "in_ωB97M-V": {"set_by": "the products' parting", "ΔH_kJ_per_mol": 226, "log10_of_the_prefactor_of_exp(−ΔH/RT)_per_s": 16.8}}}, "species": [{"species": "PF4", "name": "phosphorus tetrafluoride", "formula": "F4P", "spin": "doublet", "⟨S²⟩_in_ωB97M-V": 0.752, "starts_relaxed": {"by the learned potential": 16, "by DFT, until clearly higher": 3}, "in_PBE0-D3(BJ)": {"bonds_to_the_centre": [{"ligand": "F", "count": 2, "distances_Å": {"P–F": 1.548}, "bond_order": 0.72, "relaxed_force_constant_N_per_m": 589, "ligand's_intrinsic_charge_e": -0.49}, {"ligand": "F", "count": 2, "distances_Å": {"P–F": 1.603}, "bond_order": 0.7, "relaxed_force_constant_N_per_m": 404, "ligand's_intrinsic_charge_e": -0.5}], "angles_degrees": {"F–P–F": [95, 104, 164]}, "centre's_charge_e": {"intrinsic": 1.99, "Bader": 3.16}, "centre's_intrinsic_spin_population": 0.68, "dipole_moment_D": 0.49, "highest_filled_level_eV": -7.95, "orbital_gap_eV": 4.45, "zero_point_energy_kJ_per_mol": 31.2, "entropy_at_298_K_J_per_mol_K": 303, "strongest_harmonic_infrared_bands_[cm⁻¹,km/mol]": [[478, 45], [641, 11], [858, 408], [910, 126], [946, 173]], "atoms_Å": "P 0.000 0.000 0.000; F -0.166 1.292 -0.836; F -0.825 0.276 1.280; F 1.402 0.434 0.645; F -1.172 -0.798 -0.748"}}, {"species": "PF3", "name": "phosphorus trifluoride", "formula": "F3P", "spin": "singlet", "starts_relaxed": {"by the learned potential": 16, "by DFT, until clearly higher": 3}, "in_PBE0-D3(BJ)": {"bonds_to_the_centre": [{"ligand": "F", "count": 3, "distances_Å": {"P–F": 1.573}, "bond_order": 0.74, "relaxed_force_constant_N_per_m": 513, "ligand's_intrinsic_charge_e": -0.5}], "angles_degrees": {"F–P–F": [98]}, "centre's_charge_e": {"intrinsic": 1.51, "Bader": 2.43}, "dipole_moment_D": 0.98, "highest_filled_level_eV": -9.26, "orbital_gap_eV": 8.78, "zero_point_energy_kJ_per_mol": 22.5, "entropy_at_298_K_J_per_mol_K": 273, "strongest_harmonic_infrared_bands_[cm⁻¹,km/mol]": [[340, 9], [478, 25], [857, 383], [889, 134]], "atoms_Å": "P 0.000 0.000 0.000; F 1.329 -0.703 -0.460; F 0.592 1.440 0.221; F 0.025 -0.468 1.501"}}, {"species": "F", "name": "fluorine atom", "formula": "F", "smiles": "[F]", "spin": "doublet", "⟨S²⟩_in_ωB97M-V": 0.752}], "run_times": ["search over shapes, conformers and spins, with the learned potential OrbMol-v2, 2 runs (4 to 5 atoms): 14 to 23 s each on 4 vCPUs (AMD EPYC).", "PBE0-D3(BJ) relaxations and vibrations, in the DFT code, 3 runs (1 to 5 atoms): 4 to 57 s each on 4 vCPUs (AMD EPYC).", "single points in four functionals, with PBE0's charges and bond orders, in the DFT code, 3 runs (1 to 5 atoms): 3 to 20 s each on 4 vCPUs (AMD EPYC).", "CCSD(T) in a triple-zeta basis, and MP2 in a quadruple-zeta one, in the DFT code (5 atoms): 33 s on 8 vCPUs (AMD EPYC).", "CCSD(T) in a triple-zeta basis, and MP2 in a quadruple-zeta one, in the DFT code, 2 runs (1 to 4 atoms): 4 to 7 s each on 4 vCPUs (AMD EPYC).", "PBE0-D3(BJ) single points of the two unrelaxed fragments, in the DFT code (4 atoms): 5 s on 4 vCPUs (AMD EPYC)."]}